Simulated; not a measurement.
{"formula": "Zr3VTe8", "space_group": "C2/m", "property": "plasma frequency and Fermi velocity", "method": {"name": "r²SCAN+rVV10", "program": "The DFT code and BoltzTraP2 26.3.1", "known_error": "In our tests on 28 metals, its plasma frequencies missed the measured ones by 13% in the median and were mostly too high, most of all in the magnets Fe and FeSn, at 1.7 and 2.6 times the measured."}, "notes": ["BoltzTraP2 interpolated the bands from 1233 irreducible k-points. The sums over the Fermi surface are at 300 K, without spin–orbit coupling. The plasma frequency is Drude's, unscreened. All electrons are taken to have one mean free path λ, which isn't calculated. Correlations that make electrons heavier are left out.", "These are the figures of the magnetic order that is given, and can change much with that order.", "The remaining notes are on the crystal's structure and ground state.", "r²SCAN+rVV10 can give a metal moments that are too large, or that the real one lacks, and can choose the wrong order."], "caution": "The crystal's structure or ground state is in some doubt; see the notes after the results.", "values": {"plasma_frequency_eV": 1.89, "rms_fermi_velocity_1e5_m_per_s": 2.89, "resistivity_times_mean_free_path_1e-16_ohm_m2": 56.3, "lowest_plasma_frequency_eV": 1.05, "highest_plasma_frequency_eV": 2.28, "resistivity_times_mean_free_path_along_best_axis_1e-16_ohm_m2": 38.8, "resistivity_times_mean_free_path_along_worst_axis_1e-16_ohm_m2": 107, "spin_polarisation_of_current_percent": -49}, "structure": {"cell": {"a": 13.495, "b": 7.793, "c": 8.349, "beta": 122.78}, "sites": [["Zr", "2a", 0, 0, 0], ["Zr", "4e", 0.25, 0.25, 0], ["V", "2b", 0, 0.5, 0], ["Te", "4i", 0.2536, 0, 0.2595], ["Te", "4i", 0.2549, 0, 0.7492], ["Te", "8j", 0.0034, 0.2586, 0.2506]], "relaxed_in": "r²SCAN+rVV10", "starting_structure": "a calculated one from the Alexandria database"}, "ground_state": {"method": "r²SCAN+rVV10", "program": "dft", "energy_above_hull_meV_per_atom": 63, "magnetic_order": "ferromagnetic", "kind_of_order_is_decided_in_this_method": false}, "notes_on_the_results": {"notes": ["The plasma frequency is 2.28 eV along b, 2.11 along a and 1.05 normal to the ab plane, with a root mean square of 1.89.", "The resistivity times λ is 38.8 × 10⁻¹⁶ Ω m² along b, 55.2 at 3° from a and 107 at 3° from the normal to the ab plane, with a harmonic mean of 56.3.", "The mean plasma frequency is 0.96 eV for the majority spin and 1.63 eV for the minority spin, which add in squares. In these sums the two spins have 0.41 and 0.09 states per eV and atom, with root-mean-square velocities of 1.62 and 5.82 × 10⁵ m/s. With one relaxation time, the current's spin polarisation is 49%, in favour of the minority spin.", "The remaining notes are on the crystal's structure and ground state.", "The crystal's structure is within 0.1 Å of space group R-3m.", "The magnetic order is undecided, since the lowest states are too close to rank with confidence."]}, "run_times": {"this_property": ["r²SCAN+rVV10 single point with band energies, 8 runs (12 atoms, 288 k-points, spin-polarised): from 56 s (bands at 433 k-points) to 1.9 min (bands at 320 k-points) on 16 vCPUs (AMD EPYC), summing to 11 min.", "BoltzTraP2, band interpolation and Boltzmann transport, 4 runs (12 atoms): from 5 s (10 bands, 57 irreducible k-points) to 10 s (10 bands, 1,233 irreducible k-points) on 4 vCPUs (AMD EPYC), summing to 25 s.", "Together these used 3.0 vCPU-hours."]}}